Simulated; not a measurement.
{"material": "Pm-3m YPt₃(110) on P6₃/mmc TiSe(10-10)", "family": "joints between two conductors", "design": {"substrate": "TiSe", "film": "YPt3", "fit": 1}, "method": "One abrupt interface between two stoichiometric slabs in vacuum, at 0 K, with the film strained to the substrate. Indices are on the axes of each space group's standard setting. Each crystal was relaxed beforehand in r²SCAN+rVV10 in VASP. The learned potential PET-MAD ranked its faces and endings, and with D3 chose the arrangement, and but for magnetic metals and some other magnets set the film's thinning and inner displacements and each slab's far face, which DFT holds as they are. r²SCAN+rVV10 in our DFT code (PAW, 480 eV, dipole correction) relaxed up to 6 Å on each side of the interface, and the same atoms of each slab alone, for up to three pairs of endings. The values are those of the pair with the highest work of separation less the cost of its two cuts, which is the potential's less what the bare slabs gain in DFT.", "check_against_measurements": {"summary": "The works were compared with published values for 30 pairs. The 6 pairs of solid elements, whose values rest on estimated surface energies, were 0.27 J/m² off (root mean square), but the 24 of a metal on a carbide, nitride or boride, mostly measured as liquid drops and then raised by 28% (the median by which the solid metals' calculated surface energies exceed their liquids' measured surface tensions), were 1.3 J/m² too high on average, and their differences hardly beat predicting none (1.15 against 1.26 J/m²). The work functions of 41 faces, nearly all of elements, were 0.31 eV off, and 0.11 eV too low on average. Works between other compounds, and the distance, are unchecked. About a fifth of the library was added after this comparison: most of its magnets, ordered alloys and semimetals, every crystal of over 24 atoms, and those with Pr, Nd or a noble gas.", "properties": {"work of separation": {"bar": "missed, with an error in a change of 1.18 J/m², against a bar of 0.45 and 1.44 for predicting no change", "least_change_taken_as_resolved": "1.45 J/m²"}, "contact potential": {"bar": "missed, with an error in a change of 0.41 eV, against a bar of 0.30 and 0.82 for predicting no change", "least_change_taken_as_resolved": "0.45 eV"}}}, "warnings": ["Nothing tests how far the two crystals would react in time, or whether this interface could be grown. Other faces, endings or oxygen contents can give very different values."], "caution": "Some of these results are doubtful; see the notes after them.", "substrate": {"formula": "TiSe", "space_group": "P6_3/mmc", "lattice_lengths_A": [3.415, 3.415, 6.753], "face": "(10-10)", "cells_in_the_ending": 1, "outer_planes_before_relaxing": "Se, Ti₂ at 1.0 Å, Se at 2.0 Å, Se at 3.0 Å", "on_the_relaxed_bare_face": "each element's outermost atom lies at a depth of 0.0 Å for Se and 1.3 Å for Ti", "bare_work_function_eV": 3.95}, "film": {"formula": "YPt3", "space_group": "Pm-3m", "lattice_lengths_A": [4.088, 4.088, 4.088], "face": "(110)", "cells_in_the_ending": 1, "outer_planes_before_relaxing": "Pt₂, YPt at 1.4 Å, Pt₂ at 2.9 Å", "on_the_relaxed_bare_face": "each element's outermost atom lies at a depth of 0.0 Å for Pt and 1.2 Å for Y", "note": "The lattice lengths are the unstrained crystal's, and the bare levels the strained film's.", "bare_work_function_eV": 4.96}, "fit": "3 cells of YPt₃(110) on 3 of TiSe(10-10), with [1-11] along [0001], in 69.2 Å² and 96 atoms; the film is strained by +2.3% and −4.6% in the plane and +1.4% along its normal", "values": {"work_of_separation_J_per_m2": 2.64, "shortest_distance_across_A": 2.39, "contact_potential_eV": 1.01}, "standard_errors": {}, "definitions": {"work_of_separation_J_per_m2": "The energy to part the interface into two relaxed slabs, with the film still strained.", "shortest_distance_across_A": "The shortest distance between an atom of the substrate and one of the film.", "contact_potential_eV": "The film's work function less the substrate's, on the bare faces that join."}, "search": ["the learned potential PET-MAD, with D3's dispersion, relaxed 30 placings of 3 pairs of endings, and has a work of separation of 2.80 J/m² for this one", "TiSe ends, before relaxing and in one cell of its face, in Se, Ti₂ at 1.0 Å, Se at 2.0 Å, Se at 3.0 Å", "YPt₃ ends, before relaxing and in one cell of its face, in Pt₂, YPt at 1.4 Å, Pt₂ at 2.9 Å"], "other_endings": ["in the same DFT with YPt₃ ending in Pt, YPt at 1.4 Å, Pt₂ at 2.9 Å (the cut goes through a plane of Pt₂, and leaves it partly filled, with Pt), which ranks 0.23 J/m² behind: contact potential +0.41 eV and work of separation 2.45 J/m², with a bare work function of 4.36 eV for YPt₃ and Pt–Ti nearest across (its joined cell's furthest atom, of Pt, moved 2.82 Å; less sure, for a rearranged joined cell, a rearranged bare slab and the start of a reaction or of mixing)", "in the same DFT with YPt₃ ending in YPt, Pt₂ at 1.4 Å, YPt at 2.9 Å, which ranks 0.65 J/m² behind: contact potential −0.80 eV and work of separation 1.99 J/m², with a bare work function of 3.15 eV for YPt₃ and Pt–Ti nearest across (its joined cell's furthest atom, of Ti, moved 2.64 Å; less sure, for a rearranged joined cell and the start of a reaction or of mixing)"], "bonding": "shortest distance across 2.39 Å (Pt–Se, the film's atom first); contacts within 1.17 times their covalent radii and 0.7 Å of both atoms' shortest: Pt–Se 7.2 per nm² at 2.39–2.90 Å, Pt–Ti 15.9 per nm² at 2.40–3.05 Å, Y–Se 1.4 per nm² at 3.09 Å", "structure": {"cell_A": [[0.0, 6.753, 0.0], [-10.244, 0.0, 0.0], [0.0, 0.0, 35.84]], "symbols": "Se Ti Ti Se Se Ti Ti Se Se Ti Ti Se Se Ti Ti Se Se Ti Ti Se Se Ti Ti Se Se Ti Ti Se Se Ti Ti Se Se Ti Ti Se Se Ti Ti Se Se Ti Ti Se Se Ti Ti Se Y Pt Pt Pt Y Pt Pt Pt Y Pt Pt Pt Y Pt Pt Pt Y Pt Pt Pt Y Pt Pt Pt Y Pt Pt Pt Y Pt Pt Pt Y Pt Pt Pt Y Pt Pt Pt Y Pt Pt Pt Y Pt Pt Pt", "substrate_atoms": 48, "positions_from_the_learned_potential_A": [[-6.83, 1.69, 6.57], [-5.12, 0.2, 7.85], [-5.12, 3.18, 7.85], [-3.42, 5.07, 8.43], [-5.13, 1.69, 9.76], [-3.42, 6.71, 10.55], [-3.42, 3.42, 10.56], [-5.12, 5.07, 11.56], [-6.85, 1.74, 12.55], [-5.12, 0.03, 13.41], [-5.15, 3.42, 13.55], [-3.45, 5.15, 14.52], [-5.14, 1.68, 15.38], [-6.5, 0.16, 16.82], [-6.94, 3.42, 16.46], [-5.17, 4.91, 17.53], [-3.42, 1.69, 6.57], [-1.71, 0.2, 7.85], [-1.71, 3.18, 7.85], [-0.0, 5.07, 8.43], [-1.71, 1.69, 9.76], [-0.0, 6.71, 10.55], [-0.0, 3.42, 10.56], [-1.71, 5.07, 11.56], [-3.4, 1.73, 12.55], [-1.69, 0.03, 13.51], [-1.71, 3.42, 13.57], [-10.22, 5.12, 14.57], [-1.7, 1.72, 15.54], [-3.34, 0.02, 16.64], [-3.56, 3.33, 16.39], [-1.66, 4.71, 17.2], [-0.0, 1.69, 6.57], [-8.54, 0.2, 7.85], [-8.54, 3.18, 7.85], [-6.83, 5.07, 8.43], [-8.54, 1.69, 9.76], [-6.83, 6.71, 10.55], [-6.83, 3.42, 10.56], [-8.54, 5.07, 11.56], [-10.23, 1.76, 12.6], [-8.55, 0.01, 13.42], [-8.49, 3.38, 13.79], [-6.8, 5.17, 14.58], [-8.48, 1.48, 15.62], [-0.29, 0.11, 16.86], [-9.9, 3.32, 16.59], [-8.5, 5.45, 17.46], [-4.32, 6.17, 29.27], [-2.61, 1.66, 29.04], [-5.17, 1.64, 27.87], [-3.47, 3.94, 27.87], [-2.61, 1.66, 26.27], [-4.32, 6.17, 26.38], [-3.47, 3.92, 24.83], [-5.17, 1.65, 24.84], [-4.31, 6.17, 23.4], [-2.61, 1.67, 23.37], [-5.21, 1.67, 21.88], [-3.5, 3.91, 21.93], [-2.6, 1.74, 20.43], [-4.18, 6.2, 20.57], [-3.31, 4.06, 19.07], [-4.49, 1.67, 18.22], [-7.74, 1.66, 29.27], [-6.03, 3.91, 29.04], [-8.59, 3.89, 27.87], [-6.88, 6.19, 27.87], [-6.03, 3.91, 26.27], [-7.73, 1.66, 26.38], [-6.88, 6.17, 24.83], [-8.59, 3.9, 24.84], [-7.74, 1.67, 23.42], [-6.03, 3.91, 23.32], [-8.58, 3.94, 21.87], [-6.89, 6.14, 21.91], [-5.99, 3.91, 20.27], [-7.81, 1.71, 20.56], [-6.35, 0.11, 19.26], [-8.56, 3.55, 18.89], [-0.91, 3.91, 29.27], [-9.44, 6.16, 29.04], [-1.76, 6.14, 27.87], [-0.05, 1.69, 27.87], [-9.44, 6.17, 26.27], [-0.9, 3.91, 26.38], [-0.05, 1.67, 24.83], [-1.76, 6.15, 24.84], [-0.9, 3.91, 23.35], [-9.44, 6.16, 23.32], [-1.69, 6.19, 21.9], [-0.04, 1.64, 21.87], [-9.3, 6.12, 20.25], [-0.84, 3.92, 20.44], [-0.06, 1.65, 18.87], [-1.71, 6.24, 19.09]], "relaxed_positions_A": [[-6.83, 1.69, 6.57], [-5.12, 0.2, 7.85], [-5.12, 3.18, 7.85], [-3.42, 5.07, 8.43], [-5.13, 1.69, 9.76], [-3.42, 6.71, 10.55], [-3.42, 3.42, 10.56], [-5.12, 5.07, 11.56], [-6.86, 1.73, 12.56], [-5.14, 0.03, 13.44], [-5.14, 3.4, 13.61], [-3.45, 5.14, 14.51], [-5.17, 1.65, 15.45], [-6.5, 0.15, 16.99], [-6.98, 3.46, 16.46], [-5.13, 4.91, 17.53], [-3.42, 1.69, 6.57], [-1.71, 0.2, 7.85], [-1.71, 3.18, 7.85], [-0.0, 5.07, 8.43], [-1.71, 1.69, 9.76], [-0.0, 6.71, 10.55], [-0.0, 3.42, 10.56], [-1.71, 5.07, 11.56], [-3.41, 1.72, 12.57], [-1.68, 0.02, 13.51], [-1.76, 3.41, 13.57], [-10.24, 5.08, 14.55], [-1.7, 1.7, 15.55], [-3.36, 0.04, 16.7], [-3.53, 3.35, 16.38], [-1.68, 4.76, 17.24], [-0.0, 1.69, 6.57], [-8.54, 0.2, 7.85], [-8.54, 3.18, 7.85], [-6.83, 5.07, 8.43], [-8.54, 1.69, 9.76], [-6.83, 6.71, 10.55], [-6.83, 3.42, 10.56], [-8.54, 5.07, 11.56], [-10.23, 1.75, 12.6], [-8.57, 0.0, 13.44], [-8.47, 3.36, 13.82], [-6.81, 5.16, 14.56], [-8.5, 1.49, 15.66], [-0.31, 0.17, 17.01], [-9.9, 3.35, 16.7], [-8.53, 5.43, 17.46], [-4.31, 6.18, 29.34], [-2.6, 1.68, 29.11], [-5.16, 1.66, 27.94], [-3.45, 3.96, 27.94], [-2.6, 1.68, 26.34], [-4.3, 6.18, 26.45], [-3.45, 3.94, 24.9], [-5.16, 1.67, 24.91], [-4.31, 6.19, 23.5], [-2.6, 1.68, 23.44], [-5.21, 1.67, 21.96], [-3.48, 3.92, 22.02], [-2.62, 1.72, 20.53], [-4.18, 6.16, 20.65], [-3.31, 4.03, 19.17], [-4.43, 1.72, 18.25], [-7.72, 1.68, 29.34], [-6.01, 3.93, 29.11], [-8.57, 3.91, 27.94], [-6.87, 6.21, 27.94], [-6.01, 3.93, 26.34], [-7.72, 1.68, 26.45], [-6.87, 6.19, 24.9], [-8.57, 3.92, 24.91], [-7.73, 1.68, 23.49], [-6.02, 3.92, 23.36], [-8.57, 3.97, 21.95], [-6.86, 6.15, 21.96], [-6.0, 3.91, 20.32], [-7.83, 1.74, 20.64], [-6.27, 0.25, 19.37], [-8.63, 3.62, 19.03], [-0.89, 3.93, 29.34], [-9.43, 6.18, 29.11], [-1.74, 6.16, 27.94], [-0.04, 1.7, 27.94], [-9.43, 6.18, 26.34], [-0.89, 3.93, 26.45], [-0.04, 1.69, 24.9], [-1.74, 6.17, 24.91], [-0.88, 3.93, 23.46], [-9.42, 6.18, 23.39], [-1.68, 6.2, 21.99], [-0.03, 1.67, 21.95], [-9.31, 6.15, 20.37], [-0.87, 3.94, 20.55], [-0.09, 1.66, 18.97], [-1.72, 6.23, 19.2]], "largest_force_eV_per_A": 0.044}, "notes_on_the_results": {"warnings": ["The calculated cell of TiSe differs in shape from its measured one by over 5%, so the fit and the strains may not be the real crystal's."]}, "run_times": ["structure search with the learned potential PET-MAD and D3 (96 atoms): 221 s on 16 vCPUs (AMD EPYC).", "r²SCAN+rVV10 relaxation of a slab in our DFT code, 7 runs (48 to 96 atoms): 52 to 640 s each on 16 vCPUs (AMD EPYC, Intel Xeon).", "r²SCAN+rVV10 single point of a slab in our DFT code, 7 runs (48 to 96 atoms): 53 to 846 s each on 16 vCPUs (AMD EPYC, Intel Xeon)."]}